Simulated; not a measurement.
{"what": "The least recoil energy that knocks Hf(NH₃) off a surface, as in sputtering and in the ion step of plasma atomic layer etching", "surface": "aminated monoclinic HfO₂(001), with 3.8 bridging NH₂ and 3.8 bridging OH per nm², then modified (added HCl: 4 in the cell, or 3.8 per nm²)", "kick": "It's given to the group Hf(NH₃), led by its Hf, along the outward normal. All its atoms get the same velocity, whereas a real collision usually hits one. Of a recoil of the Hf alone, only 91% would be the motion of the group as a whole, so its threshold could be quite different.", "series": "Other records change the material, its ending, the modifier, its coverage, the kicked atoms or the angle.", "method": "Born–Oppenheimer molecular dynamics in plane-wave PAW DFT, with r²SCAN in VASP, a cutoff of 400 eV and no dipole correction. It has Γ alone, Gaussian smearing of 0.08 eV, whose free energy it follows, and the PAW files Cl, H, Hf_pv, N and O.", "search": "The kicked atoms are given one common velocity, and the rest start still, at 0 K. Velocity Verlet moves them on VASP's forces, with no thermostat and a time step that keeps each move under about 0.1 Å. As bonds stretch, the electrons are solved again from spin-polarised starts, and a lower state is taken. A trial near the threshold then goes back to about where that state became the lower. The energy that it still gains is added to the outward motion of the kicked atoms and their ligands. A trial ends once the leading atom has turned back, or has come clear, with whatever it carries, by 2.5 Å more than the covalent radii's sum and at least 4 Å, or by 0.8 Å less once it's over the whole slab and pulled by under 0.2 eV/Å. One that does neither in 1.6 ps or 700 steps, or that nears the slab's next image, counts as not leaving. One that is clear counts as leaving if it has energy to spare. That is its kinetic energy along the normal, less the binding that remains and the numerical drift of the total energy, of which a hot molecule, or one with atoms that weren't kicked, is charged only its rise's share. The binding comes from the slab and the fragment calculated apart, each neutral and as it stands. Kicks are tried until one that takes it off and one that doesn't lie within 6%. That assumes that a stronger kick never does less, which can fail where the atom runs into others or can take them with it. Where that seemed likely, a weaker kick was tried too.", "limits": "This is one site and one direction, and counts only the first flight. What leaves is taken to be neutral, and the electrons stay in their lowest state that was found. Their total spin is free to change, which a real flight may be too quick for, and would then cost more. There are no vibrations, which would spread the threshold, and no spin–orbit coupling, which would lower it for a heavy open-shell atom. It isn't the ion energy at which sputtering begins, since an ion passes on only part of its energy, and that has to be turned outwards.", "check_against_measurements": "Three thresholds in r²SCAN were checked against electron-beam damage. A threshold's largest part is the energy to free an atom, which was checked by 24 elements' cohesive energies, without zero-point or spin–orbit terms. In r²SCAN those are a mean of 0.36 eV (6%) off, and the differences between elements 0.51 eV (25%), of which 94% have the right sign. The three thresholds meet the marks that were set beforehand, and those differences miss theirs, of 20%. Neither check has a surface of this sort, so it's unchecked.", "slab": "Hf₃₂Cl₄H₂₈N₈O₆₄, over 106 Å². The slab was cut from the bulk crystal, with 4 trilayers, of which the lowest is held. NH₃ was split on it, at places that were sought with the learned potential PET-MAD and ranked in r²SCAN+rVV10. Its back has the same ending, which is held too. The modified layer is the lowest, in r²SCAN+rVV10 in our DFT code, of those that learned potentials proposed after 12,171 trial structures. A plasma leaves a layer that is less ordered, and often thicker. A search found a rearranged form of the unmodified surface that r²SCAN+rVV10 puts 0.52 eV a cell lower, which wasn't used. Its lattice is r²SCAN+rVV10's, from our DFT code. Its free atoms were relaxed in r²SCAN in VASP, to a largest force of 0.04 eV/Å.", "threshold_in_r²SCAN": {"between_eV": [12.87, 13.31], "found": "as the middle of those two kicks, to within 1.7%", "the_Hf_leaves_just_above_it_as": "HfClO(NH₃)(OH)"}, "the_kicked_atoms": {"about": "In r²SCAN, before the kick. Bonds are judged by distance, up to 1.25 times the covalent radii's sum, but none is counted between a compound's cations, and only one for an H on a non-metal. Bader's charges scatter by about 0.1 e between like atoms.", "kicked_mass_Da": 195.5, "depth_of_the_Hf_under_the_highest_atom_Å": 2.8, "bonds_to_the_rest_Å": {"Hf–O": [1.98, 2.02, 2.11, 2.14, 2.27], "Hf–Cl": [2.63]}, "bonds_within_the_group_Å": {"Hf–N": [2.36], "N–H": [1.02, 1.02, 1.02]}, "in_the_way": "Going straight, a kicked Hf would pass 1.95 Å from Cl 60. They're 2.63 Å apart at rest, and their covalent radii sum to 2.77. That atom is carried off too.", "Bader_charges_e": {"the_kicked_Hf": 2.58, "the_whole_group": 2.66, "mean_of_the_atoms_that_hold_it": {"Cl": -0.72, "O": -1.31}}, "the_slab's_gap_on_these_k_points_eV": 4.27}, "frozen_removal_energy": {"about": "The energy to take the kicked atoms far away with every atom frozen, theirs and the slab's, as single points on the r²SCAN structure. The slab and the free atoms are each neutral, and each the lowest that a few starting spins led to. The other methods start from r²SCAN's electronic states, and only rVV10 has long-range dispersion. Nothing relaxes, so it's more than a desorption energy.", "eV": {"r²SCAN": 24.18, "r²SCAN+rVV10": 24.69, "PBEsol": 23.95, "RPBE": 21.29, "HSE06": 24.39}, "the_methods": "agree that it costs energy", "spread_eV": 3.39, "spread_%_of_r²SCAN's": 14.0, "moments_in_r²SCAN_μB": {"free Hf(NH₃)": 2, "the slab that is left": 3.97}}, "trials_in_r²SCAN": [{"kick_eV": 12.45, "outcome": "HfClO(NH₃)(OH) hadn't come clear when the time ran out, though any bonds to the slab were stretched far or broken", "after_fs": 652, "steps_calculated": 701, "highest_rise_of_the_group's_centre_Å": 6.38, "drift_of_the_total_energy_%_of_the_kick": 20.7}, {"kick_eV": 12.87, "outcome": "HfClO(NH₃)(OH) hadn't come clear when the time ran out, though any bonds to the slab were stretched far or broken", "after_fs": 641, "steps_calculated": 701, "highest_rise_of_the_group's_centre_Å": 6.48, "drift_of_the_total_energy_%_of_the_kick": 19.3}, {"kick_eV": 13.31, "outcome": "HfClO(NH₃)(OH) leaves", "after_fs": 601, "steps_calculated": 518, "highest_rise_of_the_group's_centre_Å": 6.52, "binding_that_remains_eV": 0.25, "spare_eV": 0.04, "drift_of_the_total_energy_%_of_the_kick": 14.4}, {"kick_eV": 14.23, "outcome": "HfClO(NH₃)(OH) leaves", "after_fs": 481, "steps_calculated": 321, "highest_rise_of_the_group's_centre_Å": 6.94, "binding_that_remains_eV": 0.17, "spare_eV": 1.06, "drift_of_the_total_energy_%_of_the_kick": 6.5}, {"kick_eV": 15.97, "outcome": "HfClO(NH₃)(OH) leaves", "after_fs": 416, "steps_calculated": 279, "highest_rise_of_the_group's_centre_Å": 7.67, "kinetic_energy_along_the_normal_eV": 3.12, "binding_that_remains_eV": 0.0, "spare_eV": 2.85, "drift_of_the_total_energy_%_of_the_kick": 5.3}, {"kick_eV": 20.49, "outcome": "HfClO(NH₃)(OH) leaves", "after_fs": 222, "steps_calculated": 154, "highest_rise_of_the_group's_centre_Å": 5.98, "kinetic_energy_along_the_normal_eV": 7.93, "binding_that_remains_eV": 0.14, "spare_eV": 7.53, "drift_of_the_total_energy_%_of_the_kick": 3.0}, {"kick_eV": 34.15, "outcome": "HfClO(NH₃)(OH) leaves", "after_fs": 125, "steps_calculated": 111, "highest_rise_of_the_group's_centre_Å": 5.29, "kinetic_energy_along_the_normal_eV": 19.79, "binding_that_remains_eV": 0.28, "spare_eV": 19.21, "drift_of_the_total_energy_%_of_the_kick": 1.7}], "the_slowest_flight_that_left": {"about": "In r²SCAN, after the kick of 13.31 eV. The rise, the kinetic energy and the pull are along the normal, for the centre of mass of the kicked atoms with any ligands that hung on them, less any that have broken away. Their moment is that within the PAW spheres, which hold only part of it.", "columns": ["fs", "rise_Å", "kinetic_energy_eV", "the_cell's_potential_energy_eV", "pull_back_eV_per_Å", "moment_μB"], "rows": [[14.8, 0.52, 11.55, 1.57, 5.24, 0.0], [31.3, 1.04, 8.66, 3.44, 5.42, 0.0], [49.3, 1.53, 6.19, 4.88, 4.79, 0.0], [71.8, 2.02, 3.83, 6.75, 4.77, 0.0], [100.3, 2.5, 2.16, 7.75, 2.31, 0.0], [143.8, 3.01, 0.91, 7.71, 0.88, 0.0], [202.3, 3.51, 0.86, 8.45, -0.73, 0.0], [250.29, 4.01, 1.08, 8.08, 2.79, 0.0], [336.78, 4.51, 0.76, 9.16, -2.63, 0.0], [392.19, 5.0, 0.35, 9.19, 2.41, 0.0], [472.25, 5.5, 0.71, 9.75, -2.12, 0.0], [530.05, 6.0, 0.6, 9.56, 0.69, 0.0], [599.99, 6.5, 0.5, 10.29, -0.23, 0.0]], "as_HfClO(NH₃)(OH)_comes_clear": {"angle_from_the_normal_deg": 42, "kinetic_energy_of_its_sideways_motion_eV": 0.46, "kinetic_energy_of_its_rotation_and_vibration_eV": 1.57, "kinetic_energy_of_the_slab_eV": 2.22, "largest_move_of_an_atom_of_the_slab_Å": 2.64}}, "tests_of_the_method": {"The frozen removal energy in r²SCAN on a shifted 2×2 mesh": {"eV": 24.2, "difference_eV": 0.02, "difference_%": 0.1}}, "structure": {"about": "In Å, with atoms counted from 0.", "cell": [[10.179, 0.0, 0.0], [0.0, 10.368, 0.0], [0.0, 0.0, 27.1]], "symbols": ["H", "H", "H", "H", "H", "H", "H", "H", "N", "N", "N", "N", "O", "O", "O", "O", "H", "H", "H", "H", "O", "O", "O", "O", "Hf", "Hf", "Hf", "Hf", "Hf", "Hf", "Hf", "Hf", "O", "O", "O", "O", "O", "O", "O", "O", "O", "O", "Hf", "Hf", "O", "O", "O", "O", "Hf", "Hf", "O", "O", "O", "O", "Hf", "Hf", "O", "O", "N", "H", "Cl", "H", "H", "O", "O", "Hf", "Hf", "O", "O", "O", "O", "Hf", "Hf", "O", "O", "O", "O", "Hf", "Hf", "O", "O", "N", "H", "Cl", "H", "H", "H", "O", "O", "Hf", "Hf", "O", "O", "O", "O", "Hf", "Hf", "O", "O", "O", "O", "Hf", "Hf", "O", "O", "N", "H", "H", "H", "H", "O", "O", "Hf", "Hf", "O", "O", "O", "O", "Hf", "Hf", "O", "O", "O", "O", "Hf", "Hf", "O", "O", "N", "H", "Cl", "H", "H", "H", "Cl", "H"], "positions": [[9.374, 1.047, 2.0], [4.287, 6.232, 2.0], [9.374, 6.232, 2.001], [4.284, 1.05, 2.001], [3.101, 7.232, 2.486], [8.188, 2.046, 2.488], [8.187, 7.23, 2.488], [3.098, 2.048, 2.49], [3.769, 6.544, 2.813], [8.857, 1.359, 2.814], [8.856, 6.543, 2.814], [3.767, 1.36, 2.815], [9.518, 9.146, 3.258], [4.428, 9.146, 3.258], [4.429, 3.962, 3.258], [9.518, 3.962, 3.258], [0.519, 5.203, 3.366], [5.608, 0.019, 3.366], [0.518, 0.019, 3.366], [5.607, 5.203, 3.37], [1.146, 5.924, 3.638], [1.145, 0.739, 3.639], [6.234, 0.739, 3.64], [6.234, 5.924, 3.642], [2.993, 4.974, 4.156], [8.082, 4.974, 4.157], [8.082, 10.158, 4.157], [2.992, 10.158, 4.157], [10.161, 2.412, 4.382], [5.071, 7.597, 4.382], [5.071, 2.412, 4.382], [10.16, 7.596, 4.382], [1.775, 3.385, 4.637], [1.775, 8.568, 4.637], [6.864, 8.569, 4.637], [6.864, 3.384, 4.637], [3.574, 6.424, 5.47], [8.664, 1.239, 5.47], [8.663, 6.423, 5.471], [3.574, 1.24, 5.471], [4.031, 9.081, 5.778], [5.872, 1.694, 6.318], [7.545, 2.78, 6.648], [4.709, 5.407, 7.103], [6.42, 4.309, 7.355], [3.144, 6.531, 8.032], [8.711, 9.048, 8.354], [0.353, 0.86, 8.985], [2.062, 4.945, 9.279], [4.28, 2.383, 9.68], [6.019, 3.41, 9.951], [2.735, 6.45, 10.584], [8.277, 9.119, 11.007], [4.972, 6.946, 11.617], [6.74, 2.705, 11.876], [8.897, 0.275, 12.325], [5.632, 4.354, 12.531], [2.191, 6.356, 13.045], [9.791, 11.389, 14.38], [9.557, 10.738, 15.125], [8.04, -1.474, 14.089], [10.808, 11.515, 14.366], [6.257, 5.057, 12.866], [-1.058, 14.264, 5.778], [0.782, 6.878, 6.317], [2.455, 7.964, 6.648], [-0.381, 10.592, 7.103], [1.331, 9.493, 7.355], [-1.945, 11.716, 8.032], [3.622, 14.232, 8.354], [-4.737, 6.044, 8.985], [-3.027, 10.129, 9.279], [-0.809, 7.567, 9.68], [0.929, 8.595, 9.951], [-2.354, 11.634, 10.584], [3.188, 14.304, 11.006], [-0.118, 12.13, 11.618], [1.651, 7.889, 11.876], [3.808, 5.459, 12.325], [0.542, 9.538, 12.531], [-2.899, 11.539, 13.044], [4.701, 16.578, 14.378], [4.447, 15.941, 15.129], [2.952, 3.711, 14.089], [4.275, 17.488, 14.576], [5.719, 16.687, 14.373], [1.167, 10.241, 12.866], [4.032, 14.265, 5.778], [5.871, 6.879, 6.318], [7.545, 7.964, 6.649], [4.709, 10.592, 7.103], [6.42, 9.493, 7.355], [3.144, 11.716, 8.033], [8.711, 14.232, 8.354], [0.353, 6.044, 8.985], [2.062, 10.129, 9.279], [4.28, 7.567, 9.68], [6.019, 8.594, 9.951], [2.735, 11.635, 10.584], [8.277, 14.304, 11.006], [4.972, 12.13, 11.618], [6.74, 7.889, 11.876], [8.897, 5.459, 12.325], [5.631, 9.538, 12.532], [2.191, 11.54, 13.045], [9.791, 16.575, 14.379], [9.548, 15.93, 15.127], [9.358, 17.479, 14.585], [10.808, 16.693, 14.37], [6.256, 10.241, 12.866], [-1.058, 9.08, 5.778], [0.783, 1.694, 6.317], [2.456, 2.78, 6.649], [-0.381, 5.407, 7.103], [1.331, 4.309, 7.355], [-1.946, 6.531, 8.033], [3.622, 9.048, 8.354], [-4.737, 0.86, 8.985], [-3.027, 4.945, 9.279], [-0.809, 2.383, 9.68], [0.93, 3.41, 9.951], [-2.354, 6.45, 10.584], [3.187, 9.119, 11.007], [-0.117, 6.946, 11.618], [1.65, 2.705, 11.876], [3.808, 0.275, 12.325], [0.543, 4.354, 12.531], [-2.898, 6.355, 13.045], [4.702, 11.392, 14.379], [4.459, 10.747, 15.127], [2.95, -1.472, 14.09], [5.719, 11.51, 14.369], [1.168, 5.058, 12.866], [4.269, 12.296, 14.585], [8.041, 14.078, 14.089], [9.352, 12.288, 14.592]], "held_atoms": [0, 1, 2, 3, 4, 5, 6, 7, 8, 9, 10, 11, 12, 13, 14, 15, 16, 17, 18, 19, 20, 21, 22, 23, 24, 25, 26, 27, 28, 29, 30, 31, 32, 33, 34, 35, 36, 37, 38, 39], "kicked_atoms": [55, 58, 59, 61, 135], "direction_of_the_kick": [0, 0, 1], "moves_of_over_0.2_Å_by_the_end_of_the_trial_at_13.31_eV": {"O 46": [0.12, -0.07, -0.2], "O 50": [0.0, 0.14, 0.2], "O 52": [-0.07, -0.09, -0.39], "O 53": [0.3, -0.26, -0.21], "Hf 54": [0.25, -0.09, -0.06], "Hf 55": [-1.68, 2.27, 6.84], "O 56": [0.43, -0.07, 0.21], "O 57": [0.55, 0.19, 0.01], "N 58": [-4.39, 1.32, 3.17], "H 59": [-4.74, 1.16, 2.67], "Cl 60": [0.03, 6.01, 4.44], "H 61": [-6.03, 2.0, 3.19], "H 62": [-0.07, -0.95, 0.82], "O 70": [0.13, 0.18, -0.11], "Hf 77": [0.1, -0.19, -0.08], "Hf 78": [0.3, -0.12, 0.02], "O 79": [-2.38, 1.9, 6.26], "O 80": [-0.44, 0.82, 7.74], "N 81": [0.38, 0.26, -0.14], "H 82": [0.41, 0.4, -0.03], "Cl 83": [0.33, 0.17, 0.24], "H 84": [0.2, 0.16, -0.39], "H 85": [0.36, 0.4, -0.2], "H 86": [-2.72, 0.05, 5.87], "O 97": [-0.24, 0.21, 0.07], "O 99": [0.18, 0.01, 0.11], "O 100": [0.26, -0.15, 0.1], "Hf 101": [0.07, 0.08, -0.19], "O 103": [0.12, -0.21, 0.28], "O 104": [0.39, 0.2, 0.09], "N 105": [-0.71, -1.22, 0.38], "H 106": [-0.11, -1.51, -0.21], "H 107": [-1.21, -2.1, 0.57], "H 108": [-1.18, -0.67, 0.94], "H 109": [-0.27, -0.91, 0.88], "Hf 119": [0.16, -0.2, 0.1], "O 122": [-0.01, -0.05, 0.25], "O 123": [0.13, -0.18, -0.1], "O 127": [0.42, 0.61, 0.1], "N 128": [-1.05, -1.71, 0.14], "H 129": [-1.47, -1.84, -0.76], "Cl 130": [-2.11, 0.16, -0.45], "H 131": [-1.33, -2.15, 0.77], "H 132": [0.03, -0.2, 0.35], "H 133": [-1.18, -1.91, 0.42], "Cl 134": [-0.13, -1.24, 0.15], "H 135": [-3.63, 0.31, 1.99]}}, "run_times": ["r²SCAN relaxation in VASP (136 atoms): 666 s on 32 vCPUs (AMD EPYC).", "single point in VASP (r²SCAN), 9 runs (127 to 136 atoms): 85 to 1,423 s each on 32 vCPUs (AMD EPYC, Intel Xeon).", "single points of a free atom or molecule in VASP, in several spin states (r²SCAN), 6 runs (5 to 9 atoms): 171 to 439 s each on 16 vCPUs (AMD EPYC, Intel Xeon).", "a leg of a r²SCAN trajectory in VASP, 32 runs (136 atoms): 578 to 4,862 s each on 32 vCPUs (AMD EPYC, Intel Xeon).", "single points in VASP (r²SCAN, r²SCAN+rVV10, PBEsol, RPBE), 2 runs (131 to 136 atoms): 215 to 951 s each on 32 vCPUs (Intel Xeon).", "single points of a free atom or molecule in VASP, in several spin states (r²SCAN, r²SCAN+rVV10, PBEsol, RPBE) (5 atoms): 721 s on 16 vCPUs (AMD EPYC).", "r²SCAN single point in VASP, with Bader's charges by critic2 (136 atoms): 141 s on 32 vCPUs (Intel Xeon).", "single points in VASP (r²SCAN, HSE06), 2 runs (131 to 136 atoms): 684 to 3,096 s each on 32 vCPUs (AMD EPYC).", "single points of a free atom or molecule in VASP, in several spin states (r²SCAN, HSE06) (5 atoms): 670 s on 16 vCPUs (Intel Xeon)."]}